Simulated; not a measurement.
{"formula": "Ba3Nb2O7", "space_group": "I4/mmm", "property": "phonon-limited electrical resistivity", "method": {"name": "Harmonic phonons and their coupling to the electrons by linear response in r²SCAN, without spin–orbit coupling, and then the Boltzmann equation, whose result our own script scales to the converged plasma energy", "program": "dft", "known_error": "In our tests it gave 0.35 to 1.6 times the measured resistivities of 37 compounds, and typically 0.85 times."}, "notes": ["The mesh of phonons stands for a supercell 12 Å wide. The electrons' smearing of 0.4 eV, with which the phonons were calculated, can hide a weak charge-density wave. For the sums over the Fermi surface, the phonons and their coupling were interpolated onto a much denser mesh.", "The resistivity that is given without an axis is the inverse of the conductivity's mean over directions, the mean free path is a mean too, and the plasma energy a root mean square.", "In our tests on 20 superconductors, λ in r²SCAN was typically 1.5 times the value inferred from experiment."], "caution": "Some of these results are doubtful; see the notes after them.", "structure": {"cell": {"a": 4.093, "c": 21.657}, "sites": [["Ba", "2a", 0, 0, 0], ["Ba", "4e", 0, 0, 0.1857], ["Nb", "4e", 0, 0, 0.405], ["O", "2b", 0, 0, 0.5], ["O", "4e", 0, 0, 0.3095], ["O", "8g", 0, 0.5, 0.095]], "relaxed_in": "r²SCAN", "starting_structure": "a calculated one, made by putting other elements into a structure from the Materials Project or the Crystallography Open Database and relaxing it with the learned potential PET-OMat"}, "values": {"resistivity_300K_microohm_cm": 20, "resistivity_by_axis_300K_microohm_cm": {"a": 14, "c": 230}, "resistivity_rise_300K_percent_per_K": 0.47, "resistivity_77K_microohm_cm": 1.4, "resistivity_of_8nm_wire_along_best_of_three_axes_300K_microohm_cm": 24, "current_weighted_mean_free_path_300K_nm": 12, "drude_lifetime_300K_fs": 22, "electronic_thermal_conductivity_by_wiedemann_franz_300K_W_per_m_K": 36, "plasma_energy_eV": 3.3, "plasma_energy_by_axis_eV": {"a": 4.0, "c": 0.93}, "root_mean_square_fermi_speed_1e6_m_per_s": 0.53, "states_of_both_spins_at_fermi_level_per_eV_per_atom": 0.22, "electron_phonon_coupling_lambda": 0.2, "transport_electron_phonon_coupling": 0.25, "phonon_energy_below_which_half_of_the_transport_coupling_lies_meV": 42, "phonon_energy_below_which_half_of_the_resistivity_at_77K_lies_meV": 14}, "ground_state": {"method": "r²SCAN", "program": "dft", "energy_above_hull_meV_per_atom": 0, "magnetic_order": "none"}, "notes_on_the_results": {"notes": ["In μΩ cm, the resistivity is 1207 times the transport coupling, λ_tr, over the square of the plasma energy in eV, times 0.79 for how fully 300 K excites the phonons, and times 0.95 for the rest: the current favours the states that scatter least, and the bands change within kT of the Fermi level. The rise with temperature and the value at 77 K are by Ziman's formula, which at 77 K lay 10 to 80% above the full Boltzmann equation in our tests.", "The wire is a square one along a, the best of three directions at right angles, whose walls scatter every electron diffusely. Wires in other directions may differ: in our two tests on cubic metals, they gave up to 7% more in NiAl, and about twice as much in ReO₃.", "The mean free path isn't scaled to the converged plasma energy, and its convergence with the mesh for the Fermi surface wasn't checked. With an eighth of the points on the mesh for the Fermi surface, the resistivity comes out within 1%, and the wire's differs by 1%. The full mesh's density of states is within 3% of the converged one. The phonons' own mesh wasn't refined. The phonons were calculated directly at none of the wavevectors that would double the primitive cell, so an instability there could be missed."]}, "run_times": {"this_property": ["r²SCAN single point, 2 runs (12 atoms): 6 s (64 k-points) and 16 s (576 k-points) on 4 vCPUs (Intel Xeon).", "r²SCAN relaxation (12 atoms, 243 k-points, 7 steps): 18 s on 4 vCPUs (Intel Xeon 6975P-C).", "r²SCAN DFPT electron–phonon coupling with its ground state, Boltzmann resistivity and Eliashberg equations (12 atoms, 243 k-points, 9-point q-mesh, 4,608-point fine k- and q-mesh): 47 min on 60 vCPUs (Intel Xeon).", "Together these used 47 vCPU-hours."]}}